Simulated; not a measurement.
{"formula": "BiAlIrO6", "space_group": "P-31c", "property": "dielectric response", "method": {"name": "PBEsol+U (U = 2.5 eV on Ir) perturbation theory, at 0 K", "program": "dft", "known_error": "In our tests of PBEsol on magnetic insulators, nearly all with a U, the electronic permittivity was typically 17% above the measured one (17 crystals, whose mean errors ran from 5 to 40%), and the static one typically 15% off, mostly too high, and at worst by about 43% (19, many measured at room temperature), but no tested crystal had a moment on a 4d or 5d metal."}, "notes": ["The values leave out spin–orbit coupling.", "The remaining notes are on the crystal's structure and ground state.", "The magnetic orders were compared without spin–orbit coupling, which is strong on Ir, and can change which is lowest.", "r²SCAN can choose the wrong magnetic order, or give one to a crystal that really has none."], "caution": "The crystal's structure or ground state is in some doubt; see the notes after the results.", "structure": {"cell": {"a": 5.059, "c": 9.834}, "sites": [["Bi", "2b", 0, 0, 0], ["Al", "2c", "1/3", "2/3", 0.25], ["Ir", "2d", "2/3", "1/3", 0.25], ["O", "12i", 0.0043, 0.3724, 0.1434]], "relaxed_in": "r²SCAN", "starting_structure": "a calculated one from the Alexandria database"}, "values": {"static_permittivity": null, "electronic_permittivity": null, "ionic_permittivity": null, "refractive_index": null, "principal_refractive_indices": null, "birefringence": null, "reflectance_below_the_gap": null, "electronic_polarisability_Å3_per_formula_unit": null, "static_permittivity_tensor": null, "electronic_permittivity_tensor": null, "born_charges_e": null, "infrared_active_frequencies_cm-1": null, "permittivity_that_each_adds": null, "other_optical_frequencies_cm-1": null, "highest_polar_longitudinal_frequency_cm-1": null}, "ground_state": {"method": "r²SCAN", "program": "dft", "energy_above_hull_meV_per_atom": 24, "magnetic_order": "antiferromagnetic"}, "notes_on_the_results": {"notes": ["No permittivity is given. In r²SCAN the gap is under 0.3 eV, so the crystal was relaxed again in PBEsol+U, with a U of 2.5 eV on Ir. These results are for that crystal, and the structure that is given is the one from which it began. The new cell is 1.0% smaller. In PBEsol+U the crystal has no gap, so it screens a steady field completely.", "The remaining notes are on the crystal's structure and ground state.", "Without a U, the gap in r²SCAN of a compound with moments on an open d shell can be several times too narrow."]}, "run_times": {"this_property": ["PBEsol+U single point, 6 runs (36 atoms, 24 k-points, spin-polarised): 33 to 68 s each on 4 vCPUs (Intel Xeon), summing to 4.9 min.", "PBEsol+U single point (36 atoms, 224 k-points, spin-polarised): 24 s on 16 vCPUs (AMD EPYC).", "PBEsol+U search for the lowest filling of the orbitals (36 atoms, 6 k-points, spin-polarised, light settings): 37 s on 4 vCPUs (Intel Xeon).", "PBEsol+U relaxation (36 atoms, 90 k-points, spin-polarised, 6 steps): 31 s on 16 vCPUs (AMD EPYC).", "PBEsol+U single point with band energies, 3 runs (36 atoms, 224 k-points, spin-polarised): from 29 s (bands at 10 k-points) to 80 s (bands at 189 k-points) on 16 vCPUs (AMD EPYC), summing to 2.5 min.", "Together these used 77 vCPU-minutes."]}}